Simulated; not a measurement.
{"subject": "A step of wet etching: the Zr–O bond of ZrF₃–OZr(OH)₃, attacked in water by H₂O₂, keeping its O–O bond, with 3 further water molecules", "context": "The cluster is a free molecule that stands for one site of ZrO₂, with no lattice to hold it. A metal starts with at most four neighbours here, fewer than it has in many solids, and so may react far more easily than its film. Its levels include its uptake of water, which is taken to be fast, so they aren't like for like with a nonmetal's. It can take up only the case's own few waters, which it shares with any second metal, so it may still have too few. The etchant is met in peroxide baths. Clusters and etchants are crossed systematically, so this needn't be a workable etch, and one step's rate isn't a film's etch rate.", "cluster_smiles": "[OH][Zr]([OH])([OH])[O:2][Zr:1]([F])([F])[F]", "etchant_smiles": "[OH:3]O", "numbered_atoms": "1 is the centre, 2 leaves it, and 3 or an atom like it attacks. Protons on N, O, S and halogens are free to move, so the names are of the starting forms.", "total_charge": 0, "method": {"search": "A learned potential (OrbMol-v2), with a correction for the solvent that we fitted to DFT, searched at random for the complexes, intermediates and saddles, with protons passing directly or by way of the other molecules. It kept only paths on which the named etchant breaks the named bond, though a water may bind the centre too, and which leave the cluster's other bonds whole. So an attack by another of the molecules, on another bond or on a capping group may be faster. It also left out structures with a further bridge to a metal, which can be much lower. Most of that search ran on a quicker network that we taught to copy the potential, which then refined the lowest. A second search tried more of the waters on each metal, and other ways of sharing them and their protons, at the minima and saddles of the likelier paths, and a third did so again at those that then seemed to decide the barrier. DFT converged those that seemed clearly lower, and ωB97M-V chose among them. B3LYP-D4 binds each of a metal's ligands about 10 kJ/mol more weakly than ωB97M-V. That, and its liking for H₃O⁺, were then allowed for in choosing those forms, the paths and the side wells. All structures are closed shells, so no path by way of radicals, or of the solid's own electrons and holes, was searched.", "structures_and_vibrations": "B3LYP-D4 in PySCF, in a C-PCM continuum of water with SMD's radii (but at least 2 Å for metals), then converged the lowest candidates, followed each saddle downhill to both its ends by relaxations in short steps, and gave the vibrations, by differences of its forces. Its basis is def2-SVP on H to F, and def2-TZVP on heavier atoms without the main groups' f functions, with diffuse functions on N, chalcogens and halogens. Every structure, vibration and energy here is from DFT or beyond. ", "energies": "Final energies are single points by PySCF, in the def2-TZVPD basis with density fitting, in SMD's continuum of water at 25 °C, with SMD18's radii for Br and I and at least 2 Å for each metal. Elements past Kr have def2's scalar-relativistic core potentials, and there is no other relativity, no spin–orbit coupling and no counterpoise correction. The second continuum is C-PCM, with 1.2 times the van der Waals radii (1.32 Å for H, and at least 2.4 Å for metals) and no surface tensions. The values in a vacuum are on the same structures. There most ions with two or more negative charges don't bind their last electrons, which only the basis holds in. CCSD(T) is a composite estimate of its basis limit in a vacuum, with ωB97M-V's solvation energy added: Hartree–Fock in quadruple zeta, MP2's correlation extrapolated from triple and quadruple zeta (both by PySCF), and Psi4's DLPNO-CCSD(T) less its local MP2 in triple zeta, with its normal cut-offs, but for a tight one on pairs and looser ones on triples. The bases are jun-cc-pV(n+d)Z for H, B to F and Al to Cl, cc-pwCVnZ for the d block, and aug-cc-pwCVnZ less its highest diffuse shell for the heavier p block, with core potentials from Cu on. The d block's outer cores and the heavier p block's d shells are correlated, and other cores are frozen. On 14 small reactions of ours, the local approximation was 0.014 eV (0.6% of their mean size) from canonical CCSD(T) on average, and at most 0.04 eV (3%), and bound every complex a little too weakly.", "charges_and_bond_orders": "Charges, Wiberg's bond orders (both in intrinsic atomic orbitals) and frontier levels are ωB97M-V's in SMD. Atoms are numbered by their lines in that point's own structure, and angles are in degrees.", "free_energies": "A free energy adds to each method's energy the zero-point and thermal terms of a rigid rotor and harmonic oscillator, with Grimme's free-rotor entropy for soft modes, at 1 mol/L. Each state is the lowest arrangement that was found for it, with no symmetry number or entropy of conformers, so values are for one bond. Changes of conformer and of hydrogen bonds, the moves of protons away from an intermediate's centre or within the reactants' and products' complexes, and a metal's uptake of water are all taken to be fast.", "barriers_and_rates": "The barrier is the largest rise in free energy along the path, from the separate reactants, their complex, or any intermediate that is reached before that rise's top. B3LYP-D4, with estimated thermal terms, judges which minima off the path are so reached. But where such a minimum seemed deep enough to raise the barrier, and its way in lay within about 30 kJ/mol of that top, ωB97M-V at 25 °C settles it for all methods. Every method's barrier is along the path that is lowest by ωB97M-V, which needn't be its own lowest. Rates are Eyring's, with no tunnelling or recrossing. The continuum is that of pure water at 25 °C at every temperature, which is a rough stand-in for a hot or concentrated bath, and its own entropy is counted in the energy. Bringing molecules together costs a gas's entropy here, so a barrier from the separate reactants probably grows too fast with temperature, by roughly 15 kJ/mol in 100 K, and these rates give no reliable activation energy."}, "known_errors": "These calculations missed their check against measurements, in every method. On 31 measured rates of molecules in water, ωB97M-V's barriers are 13 kJ/mol (17%) off on average, which is over a hundredfold in rate. It orders 49 of 53 clearly different pairs of molecules' rates rightly, but its differences are about as far off as the measured ones are large. Against 19 etch rates of Si, Ge and their compounds, each taken as one site's barrier, it's 27 kJ/mol (30%) off, and orders only 16 of 21 clear pairs rightly, so it doesn't predict selectivities. Its 22 activation energies are 30 kJ/mol (51%) too low on average. No molecule tested an oxidation, fluoride's attack on Si, or any bond of Si or Ge but Si–O, and nothing tested HfO₂, ZrO₂, a low-k film or any III–V compound but AlN. For metals, ωB97M-V's barriers are 15 kJ/mol (29%) too low on average for eight exchanges on dissolved Al and Ga. Against nine etch rates of metals' oxides they are 44 (54%) too low, and order only 8 of 14 clear pairs rightly. In our own tests, three new searches in place of the one, with an earlier and less thorough way of following them up, moved 102 barriers by 4 kJ/mol (6%) on average, 13 of them by over 10, and by at most 26. Converging and vibrating the structures again in a triple-zeta basis on every atom moved 21 smaller cases' barriers by 1.2 kJ/mol (1.4%) on average, and by at most 4. The forces leave out the grid's response. Adding it, on a finer grid, moved 34 structures' free energies by 0.3 kJ/mol on average (0.4% of a typical barrier), and by at most 3.", "separate_reactants": {"about": "The zero of every level is the cluster alone at 1 mol/L, and the etchant together with its waters at 1 mol/L, each in the continuum. Its metal has taken up no more water there, so the other levels include any that it then binds.", "cluster": {"centre": "Zr6", "centre's_charge": 2.01, "centre's_neighbours": [{"atoms": "Zr6–O5", "group": "O(Zr), which leaves", "length_ang": 1.915, "bond_order": 1.05, "charge": -0.82, "hydrogen_bonds_accepted": 0}, {"atoms": "Zr6–F7", "group": "F", "length_ang": 1.956, "bond_order": 0.74, "charge": -0.56, "hydrogen_bonds_accepted": 0, "angle_from_the_leaving_atom": 107}, {"atoms": "Zr6–F8", "group": "F", "length_ang": 1.956, "bond_order": 0.73, "charge": -0.56, "hydrogen_bonds_accepted": 0, "angle_from_the_leaving_atom": 108}, {"atoms": "Zr6–F9", "group": "F", "length_ang": 1.955, "bond_order": 0.73, "charge": -0.56, "hydrogen_bonds_accepted": 0, "angle_from_the_leaving_atom": 108}], "highest_filled_eV": -11.29, "lowest_empty_eV": 0.469, "imaginary_modes_counted_as_real_per_cm": ["26i"]}, "etchant_with_its_waters": {"molecules": "H₂O₂ + 3 H₂O", "highest_filled_eV": -10.452}}, "mechanism": "binding first: the metal takes a new group, beside its waters or in place of one, and the bond breaks afterwards", "lowest_path_found": [{"point": "the reactants' complex", "molecules": "Zr₂H₉O₇F₃ + H₂O₂", "free_energy_at_25_C_kJ_per_mol": {"ωB97M-V": -86.8, "PBE0-D3(BJ)": -68.1, "r²SCAN-D4": -87.9, "LC-ωPBE-D3(BJ)": -79.4, "ωB97M-V in C-PCM": -123.1}, "energy_without_thermal_terms_by_ωB97M-V_kJ_per_mol": -159.3, "centre": "Zr6", "centre's_charge": 1.84, "centre's_neighbours": [{"atoms": "Zr6–O5", "group": "O(Zr), which leaves", "length_ang": 1.992, "bond_order": 0.83, "charge": -0.82, "hydrogen_bonds_accepted": 0}, {"atoms": "Zr6–O4", "group": "OH₂", "length_ang": 2.295, "bond_order": 0.32, "charge": -0.72, "hydrogen_bonds_accepted": 0, "angle_from_the_leaving_atom": 86}, {"atoms": "Zr6–F7", "group": "F", "length_ang": 2.014, "bond_order": 0.62, "charge": -0.57, "hydrogen_bonds_accepted": 1, "angle_from_the_leaving_atom": 95}, {"atoms": "Zr6–F8", "group": "F", "length_ang": 2.022, "bond_order": 0.6, "charge": -0.62, "hydrogen_bonds_accepted": 0, "angle_from_the_leaving_atom": 160}, {"atoms": "Zr6–F9", "group": "F", "length_ang": 1.981, "bond_order": 0.7, "charge": -0.57, "hydrogen_bonds_accepted": 0, "angle_from_the_leaving_atom": 99}, {"atoms": "Zr6–O13", "group": "OH₂", "length_ang": 2.245, "bond_order": 0.37, "charge": -0.72, "hydrogen_bonds_accepted": 0, "angle_from_the_leaving_atom": 83}]}, {"point": "saddle 1", "what": "Between the two ends of its descents, Zr6–O11 forms.", "unstable_mode_per_cm": "109i", "that_mode_mostly_changes": ["Zr6–O11"], "free_energy_at_25_C_kJ_per_mol": {"ωB97M-V": -66.4, "PBE0-D3(BJ)": -40.0, "r²SCAN-D4": -64.9, "LC-ωPBE-D3(BJ)": -56.4, "ωB97M-V in C-PCM": -91.9}, "energy_without_thermal_terms_by_ωB97M-V_kJ_per_mol": -146.4, "centre": "Zr6", "centre's_charge": 1.92, "centre's_neighbours": [{"atoms": "Zr6–O5", "group": "OH(Zr), which leaves", "length_ang": 2.111, "bond_order": 0.55, "charge": -0.81, "hydrogen_bonds_accepted": 0}, {"atoms": "Zr6–F7", "group": "F", "length_ang": 1.99, "bond_order": 0.67, "charge": -0.59, "hydrogen_bonds_accepted": 0, "angle_from_the_leaving_atom": 87}, {"atoms": "Zr6–F8", "group": "F", "length_ang": 2.059, "bond_order": 0.53, "charge": -0.6, "hydrogen_bonds_accepted": 2, "angle_from_the_leaving_atom": 82}, {"atoms": "Zr6–F9", "group": "F", "length_ang": 1.961, "bond_order": 0.75, "charge": -0.55, "hydrogen_bonds_accepted": 0, "angle_from_the_leaving_atom": 122}, {"atoms": "Zr6–O11", "group": "OH(O)", "length_ang": 3.086, "bond_order": 0.07, "charge": -0.43, "hydrogen_bonds_accepted": 0, "angle_from_the_leaving_atom": 70}, {"atoms": "Zr6–O13", "group": "OH", "length_ang": 2.006, "bond_order": 0.8, "charge": -0.83, "hydrogen_bonds_accepted": 1, "angle_from_the_leaving_atom": 127}]}, {"point": "intermediate 1", "what": "an intermediate with the bond whole, and a new group other than water on the metal", "molecules": "Zr₂H₁₁O₉F₃", "free_energy_at_25_C_kJ_per_mol": {"ωB97M-V": -99.0, "PBE0-D3(BJ)": -71.1, "r²SCAN-D4": -95.9, "LC-ωPBE-D3(BJ)": -92.8, "ωB97M-V in C-PCM": -144.1}, "energy_without_thermal_terms_by_ωB97M-V_kJ_per_mol": -167.0, "centre": "Zr6", "centre's_charge": 1.88, "centre's_neighbours": [{"atoms": "Zr6–O5", "group": "OH(Zr), which leaves", "length_ang": 2.165, "bond_order": 0.47, "charge": -0.83, "hydrogen_bonds_accepted": 0}, {"atoms": "Zr6–F7", "group": "F", "length_ang": 1.971, "bond_order": 0.72, "charge": -0.56, "hydrogen_bonds_accepted": 0, "angle_from_the_leaving_atom": 93}, {"atoms": "Zr6–F8", "group": "F", "length_ang": 1.993, "bond_order": 0.68, "charge": -0.58, "hydrogen_bonds_accepted": 0, "angle_from_the_leaving_atom": 173}, {"atoms": "Zr6–F9", "group": "F", "length_ang": 1.999, "bond_order": 0.66, "charge": -0.59, "hydrogen_bonds_accepted": 0, "angle_from_the_leaving_atom": 87}, {"atoms": "Zr6–O10", "group": "OH(O)", "length_ang": 2.351, "bond_order": 0.29, "charge": -0.41, "hydrogen_bonds_accepted": 0, "angle_from_the_leaving_atom": 85}, {"atoms": "Zr6–O14", "group": "OH", "length_ang": 2.094, "bond_order": 0.58, "charge": -0.84, "hydrogen_bonds_accepted": 2, "angle_from_the_leaving_atom": 87}]}, {"point": "saddle 2", "what": "Between the two ends of its descents, H18 moves from O10 to O4.", "unstable_mode_per_cm": "527i", "that_mode_mostly_changes": ["O10–H18", "O4–H18"], "free_energy_at_25_C_kJ_per_mol": {"ωB97M-V": -98.1, "PBE0-D3(BJ)": -72.0, "r²SCAN-D4": -99.2, "LC-ωPBE-D3(BJ)": -94.2, "ωB97M-V in C-PCM": -143.7}, "energy_without_thermal_terms_by_ωB97M-V_kJ_per_mol": -159.7, "centre": "Zr6", "centre's_charge": 1.86, "centre's_neighbours": [{"atoms": "Zr6–O5", "group": "OH(Zr), which leaves", "length_ang": 2.179, "bond_order": 0.45, "charge": -0.83, "hydrogen_bonds_accepted": 0}, {"atoms": "Zr6–F7", "group": "F", "length_ang": 1.986, "bond_order": 0.69, "charge": -0.58, "hydrogen_bonds_accepted": 0, "angle_from_the_leaving_atom": 90}, {"atoms": "Zr6–F8", "group": "F", "length_ang": 1.996, "bond_order": 0.67, "charge": -0.58, "hydrogen_bonds_accepted": 0, "angle_from_the_leaving_atom": 177}, {"atoms": "Zr6–F9", "group": "F", "length_ang": 2.004, "bond_order": 0.65, "charge": -0.59, "hydrogen_bonds_accepted": 0, "angle_from_the_leaving_atom": 88}, {"atoms": "Zr6–O10", "group": "O(O)", "length_ang": 2.251, "bond_order": 0.38, "charge": -0.47, "hydrogen_bonds_accepted": 1, "angle_from_the_leaving_atom": 86}, {"atoms": "Zr6–O14", "group": "OH", "length_ang": 2.102, "bond_order": 0.57, "charge": -0.85, "hydrogen_bonds_accepted": 2, "angle_from_the_leaving_atom": 87}], "other_changing_bonds": [{"atoms": "O4–H18", "length_ang": 1.177, "bond_order": 0.45}, {"atoms": "O10–H18", "length_ang": 1.236, "bond_order": 0.38}]}, {"point": "intermediate 2", "what": "an intermediate with the bond whole, and a new group other than water on the metal", "molecules": "Zr₂H₁₁O₉F₃", "free_energy_at_25_C_kJ_per_mol": {"ωB97M-V": -125.4, "PBE0-D3(BJ)": -92.6, "r²SCAN-D4": -123.7, "LC-ωPBE-D3(BJ)": -113.8, "ωB97M-V in C-PCM": -170.6}, "energy_without_thermal_terms_by_ωB97M-V_kJ_per_mol": -192.6, "centre": "Zr6", "centre's_charge": 1.81, "centre's_neighbours": [{"atoms": "Zr6–O5", "group": "OH(Zr), which leaves", "length_ang": 2.187, "bond_order": 0.44, "charge": -0.83, "hydrogen_bonds_accepted": 0}, {"atoms": "Zr6–F7", "group": "F", "length_ang": 2.011, "bond_order": 0.62, "charge": -0.61, "hydrogen_bonds_accepted": 0, "angle_from_the_leaving_atom": 90}, {"atoms": "Zr6–F8", "group": "F", "length_ang": 1.996, "bond_order": 0.67, "charge": -0.58, "hydrogen_bonds_accepted": 0, "angle_from_the_leaving_atom": 172}, {"atoms": "Zr6–F9", "group": "F", "length_ang": 2.072, "bond_order": 0.5, "charge": -0.6, "hydrogen_bonds_accepted": 1, "angle_from_the_leaving_atom": 84}, {"atoms": "Zr6–O10", "group": "O(O)", "length_ang": 2.074, "bond_order": 0.62, "charge": -0.52, "hydrogen_bonds_accepted": 0, "angle_from_the_leaving_atom": 91}, {"atoms": "Zr6–O11", "group": "OH(O)", "length_ang": 2.224, "bond_order": 0.35, "charge": -0.41, "hydrogen_bonds_accepted": 0, "angle_from_the_leaving_atom": 89}, {"atoms": "Zr6–O14", "group": "OH₂", "length_ang": 2.329, "bond_order": 0.31, "charge": -0.7, "hydrogen_bonds_accepted": 0, "angle_from_the_leaving_atom": 86}]}, {"point": "saddle 3", "what": "Between the two ends of its descents, Zr6–O11 goes from 2.26 to 2.10 Å and H16 moves from O11 to O3.", "unstable_mode_per_cm": "638i", "that_mode_mostly_changes": ["O3–H16", "O11–H16"], "free_energy_at_25_C_kJ_per_mol": {"ωB97M-V": -113.7, "PBE0-D3(BJ)": -85.1, "r²SCAN-D4": -120.6, "LC-ωPBE-D3(BJ)": -104.7, "ωB97M-V in C-PCM": -155.1}, "energy_without_thermal_terms_by_ωB97M-V_kJ_per_mol": -180.6, "note": "By ωB97M-V, with the thermal terms, it lies under a neighbouring minimum, and so is no barrier from that side.", "centre": "Zr6", "centre's_charge": 1.81, "centre's_neighbours": [{"atoms": "Zr6–O5", "group": "OH(Zr), which leaves", "length_ang": 2.271, "bond_order": 0.39, "charge": -0.82, "hydrogen_bonds_accepted": 0}, {"atoms": "Zr6–O1", "group": "OH₂", "length_ang": 2.44, "bond_order": 0.25, "charge": -0.72, "hydrogen_bonds_accepted": 0, "angle_from_the_leaving_atom": 82}, {"atoms": "Zr6–F7", "group": "F", "length_ang": 2.023, "bond_order": 0.61, "charge": -0.61, "hydrogen_bonds_accepted": 0, "angle_from_the_leaving_atom": 82}, {"atoms": "Zr6–F8", "group": "F", "length_ang": 2.002, "bond_order": 0.65, "charge": -0.6, "hydrogen_bonds_accepted": 0, "angle_from_the_leaving_atom": 98}, {"atoms": "Zr6–F9", "group": "F", "length_ang": 1.986, "bond_order": 0.69, "charge": -0.58, "hydrogen_bonds_accepted": 0, "angle_from_the_leaving_atom": 167}, {"atoms": "Zr6–O10", "group": "O(O)", "length_ang": 2.117, "bond_order": 0.53, "charge": -0.51, "hydrogen_bonds_accepted": 1, "angle_from_the_leaving_atom": 86}, {"atoms": "Zr6–O11", "group": "OH(O)", "length_ang": 2.18, "bond_order": 0.41, "charge": -0.46, "hydrogen_bonds_accepted": 0, "angle_from_the_leaving_atom": 84}], "other_changing_bonds": [{"atoms": "O3–H16", "length_ang": 1.223, "bond_order": 0.4}, {"atoms": "O11–H16", "length_ang": 1.195, "bond_order": 0.43}]}, {"point": "intermediate 3", "what": "an intermediate with the bond whole, and a new group other than water on the metal", "molecules": "Zr₂H₁₁O₉F₃", "free_energy_at_25_C_kJ_per_mol": {"ωB97M-V": -110.4, "PBE0-D3(BJ)": -79.6, "r²SCAN-D4": -113.0, "LC-ωPBE-D3(BJ)": -100.2, "ωB97M-V in C-PCM": -150.0}, "energy_without_thermal_terms_by_ωB97M-V_kJ_per_mol": -184.3, "centre": "Zr6", "centre's_charge": 1.79, "centre's_neighbours": [{"atoms": "Zr6–O5", "group": "OH(Zr), which leaves", "length_ang": 2.3, "bond_order": 0.35, "charge": -0.81, "hydrogen_bonds_accepted": 0}, {"atoms": "Zr6–F7", "group": "F", "length_ang": 2.015, "bond_order": 0.63, "charge": -0.61, "hydrogen_bonds_accepted": 0, "angle_from_the_leaving_atom": 93}, {"atoms": "Zr6–F8", "group": "F", "length_ang": 1.992, "bond_order": 0.68, "charge": -0.58, "hydrogen_bonds_accepted": 0, "angle_from_the_leaving_atom": 170}, {"atoms": "Zr6–F9", "group": "F", "length_ang": 2.04, "bond_order": 0.58, "charge": -0.63, "hydrogen_bonds_accepted": 0, "angle_from_the_leaving_atom": 80}, {"atoms": "Zr6–O10", "group": "O(O)", "length_ang": 2.104, "bond_order": 0.54, "charge": -0.53, "hydrogen_bonds_accepted": 1, "angle_from_the_leaving_atom": 86}, {"atoms": "Zr6–O11", "group": "O(O)", "length_ang": 2.119, "bond_order": 0.52, "charge": -0.52, "hydrogen_bonds_accepted": 1, "angle_from_the_leaving_atom": 87}, {"atoms": "Zr6–O14", "group": "OH₂", "length_ang": 2.431, "bond_order": 0.25, "charge": -0.72, "hydrogen_bonds_accepted": 0, "angle_from_the_leaving_atom": 85}]}, {"point": "saddle 4", "what": "Between the two ends of its descents, Zr6–O5 breaks.", "unstable_mode_per_cm": "112i", "that_mode_mostly_changes": ["O5–Zr6"], "free_energy_at_25_C_kJ_per_mol": {"ωB97M-V": -69.4, "PBE0-D3(BJ)": -47.2, "r²SCAN-D4": -77.8, "LC-ωPBE-D3(BJ)": -60.3, "ωB97M-V in C-PCM": -109.7}, "energy_without_thermal_terms_by_ωB97M-V_kJ_per_mol": -142.8, "centre": "Zr6", "centre's_charge": 1.85, "centre's_neighbours": [{"atoms": "Zr6–O5", "group": "OH(Zr), which leaves", "length_ang": 2.974, "bond_order": 0.09, "charge": -0.82, "hydrogen_bonds_accepted": 1}, {"atoms": "Zr6–F7", "group": "F", "length_ang": 2.005, "bond_order": 0.63, "charge": -0.6, "hydrogen_bonds_accepted": 0, "angle_from_the_leaving_atom": 63}, {"atoms": "Zr6–F8", "group": "F", "length_ang": 1.976, "bond_order": 0.7, "charge": -0.57, "hydrogen_bonds_accepted": 0, "angle_from_the_leaving_atom": 139}, {"atoms": "Zr6–F9", "group": "F", "length_ang": 2.011, "bond_order": 0.64, "charge": -0.6, "hydrogen_bonds_accepted": 0, "angle_from_the_leaving_atom": 131}, {"atoms": "Zr6–O10", "group": "O(O)", "length_ang": 2.071, "bond_order": 0.59, "charge": -0.51, "hydrogen_bonds_accepted": 1, "angle_from_the_leaving_atom": 84}, {"atoms": "Zr6–O11", "group": "O(O)", "length_ang": 2.096, "bond_order": 0.53, "charge": -0.52, "hydrogen_bonds_accepted": 1, "angle_from_the_leaving_atom": 75}, {"atoms": "Zr6–O14", "group": "OH₂", "length_ang": 2.332, "bond_order": 0.28, "charge": -0.73, "hydrogen_bonds_accepted": 0, "angle_from_the_leaving_atom": 58}]}, {"point": "the products' complex", "molecules": "ZrH₉O₆⁺ + ZrH₂O₃F₃⁻", "free_energy_at_25_C_kJ_per_mol": {"ωB97M-V": -92.9, "PBE0-D3(BJ)": -74.1, "r²SCAN-D4": -101.5, "LC-ωPBE-D3(BJ)": -85.4, "ωB97M-V in C-PCM": -126.6}, "energy_without_thermal_terms_by_ωB97M-V_kJ_per_mol": -158.1, "centre": "Zr6", "centre's_charge": 1.85, "centre's_neighbours": [{"atoms": "Zr6–O5", "group": "OH₂(Zr), which leaves", "length_ang": 6.233, "bond_order": 0, "charge": -0.7, "hydrogen_bonds_accepted": 0}, {"atoms": "Zr6–F7", "group": "F", "length_ang": 2.034, "bond_order": 0.56, "charge": -0.58, "hydrogen_bonds_accepted": 1}, {"atoms": "Zr6–F8", "group": "F", "length_ang": 1.993, "bond_order": 0.66, "charge": -0.59, "hydrogen_bonds_accepted": 0}, {"atoms": "Zr6–F9", "group": "F", "length_ang": 2.016, "bond_order": 0.62, "charge": -0.61, "hydrogen_bonds_accepted": 0}, {"atoms": "Zr6–O10", "group": "O(O)", "length_ang": 2.025, "bond_order": 0.71, "charge": -0.54, "hydrogen_bonds_accepted": 0}, {"atoms": "Zr6–O11", "group": "O(O)", "length_ang": 2.066, "bond_order": 0.58, "charge": -0.52, "hydrogen_bonds_accepted": 1}, {"atoms": "Zr6–O14", "group": "OH₂", "length_ang": 2.272, "bond_order": 0.34, "charge": -0.74, "hydrogen_bonds_accepted": 0}], "imaginary_modes_counted_as_real_per_cm": ["14i"]}], "barrier": {"at_25_C_kJ_per_mol": {"ωB97M-V": 56.0, "PBE0-D3(BJ)": 45.4, "r²SCAN-D4": 47.6, "LC-ωPBE-D3(BJ)": 53.5, "ωB97M-V in C-PCM": 64.0}, "range_over_the_methods_kJ_per_mol": 18.6, "that_range_as_percent_of_ωB97M-V's_barrier": 33, "by_ωB97M-V_it_runs": "from intermediate 2 to saddle 4", "its_parts_by_ωB97M-V_kJ_per_mol": {"energy_in_a_vacuum": 64.4, "the_continuum": -14.6, "zero_point_energy": 2.4, "thermal_enthalpy": -4.6, "minus_T_times_entropy": 8.4}, "the_same_rise_by_the_structures'_B3LYP-D4_kJ_per_mol": 39.7}, "rates": [{"celsius": 25, "barrier_by_ωB97M-V_kJ_per_mol": 56.0, "log10_of_the_rate_per_second_with_1_mol_per_L_of_etchant": {"ωB97M-V": 3.0, "PBE0-D3(BJ)": 4.8, "r²SCAN-D4": 4.5, "LC-ωPBE-D3(BJ)": 3.4, "ωB97M-V in C-PCM": 1.6}}, {"celsius": 80, "barrier_by_ωB97M-V_kJ_per_mol": 57.5, "log10_of_the_rate_per_second_with_1_mol_per_L_of_etchant": {"ωB97M-V": 4.4, "PBE0-D3(BJ)": 5.9, "r²SCAN-D4": 5.5, "LC-ωPBE-D3(BJ)": 4.7, "ωB97M-V in C-PCM": 3.1}}], "another_path": {"mechanism": "binding first: the metal takes a new group, beside its waters or in place of one, and the bond breaks afterwards", "points": ["the reactants' complex", "saddle 1", "intermediate 1", "saddle 2", "intermediate 2", {"point": "saddle 5", "what": "Between the two ends of its descents, Zr6–O10 goes from 2.38 to 2.07 Å, Zr6–O5 breaks and H18 moves from O10 to O5.", "unstable_mode_per_cm": "103i", "that_mode_mostly_changes": ["O5–Zr6"], "free_energy_at_25_C_kJ_per_mol": {"ωB97M-V": -65.6, "PBE0-D3(BJ)": -44.3, "r²SCAN-D4": -75.0, "LC-ωPBE-D3(BJ)": -56.6, "ωB97M-V in C-PCM": -107.3}, "energy_without_thermal_terms_by_ωB97M-V_kJ_per_mol": -138.2, "centre": "Zr6", "centre's_charge": 1.89, "centre's_neighbours": [{"atoms": "Zr6–O5", "group": "OH(Zr), which leaves", "length_ang": 2.966, "bond_order": 0.09, "charge": -0.83, "hydrogen_bonds_accepted": 1}, {"atoms": "Zr6–F7", "group": "F", "length_ang": 1.994, "bond_order": 0.67, "charge": -0.58, "hydrogen_bonds_accepted": 0, "angle_from_the_leaving_atom": 123}, {"atoms": "Zr6–F8", "group": "F", "length_ang": 1.967, "bond_order": 0.72, "charge": -0.56, "hydrogen_bonds_accepted": 0, "angle_from_the_leaving_atom": 146}, {"atoms": "Zr6–F9", "group": "F", "length_ang": 2.013, "bond_order": 0.6, "charge": -0.56, "hydrogen_bonds_accepted": 1, "angle_from_the_leaving_atom": 72}, {"atoms": "Zr6–O10", "group": "OH(O)", "length_ang": 2.238, "bond_order": 0.33, "charge": -0.41, "hydrogen_bonds_accepted": 0, "angle_from_the_leaving_atom": 55}, {"atoms": "Zr6–O11", "group": "O(O)", "length_ang": 2.047, "bond_order": 0.66, "charge": -0.5, "hydrogen_bonds_accepted": 0, "angle_from_the_leaving_atom": 67}, {"atoms": "Zr6–O13", "group": "OH₂", "length_ang": 2.245, "bond_order": 0.36, "charge": -0.73, "hydrogen_bonds_accepted": 0, "angle_from_the_leaving_atom": 78}], "other_changing_bonds": [{"atoms": "O5–H18", "length_ang": 1.538, "bond_order": 0.17}, {"atoms": "O10–H18", "length_ang": 1.031, "bond_order": 0.64}]}, "the products' complex"], "barrier_at_25_C_kJ_per_mol": {"ωB97M-V": 59.8, "PBE0-D3(BJ)": 48.3, "r²SCAN-D4": 48.8, "LC-ωPBE-D3(BJ)": 57.3, "ωB97M-V in C-PCM": 64.0}}, "other_minima": [{"point": "intermediate 4", "what": "an intermediate with the bond whole, and a new group other than water on the metal", "molecules": "Zr₂H₁₁O₉F₃", "free_energy_at_25_C_kJ_per_mol": {"ωB97M-V": -112.9, "PBE0-D3(BJ)": -80.1, "r²SCAN-D4": -112.5, "LC-ωPBE-D3(BJ)": -98.5, "ωB97M-V in C-PCM": -155.8}, "energy_without_thermal_terms_by_ωB97M-V_kJ_per_mol": -183.6, "centre": "Zr6", "centre's_charge": 1.76, "centre's_neighbours": [{"atoms": "Zr6–O5", "group": "O(Zr), which leaves", "length_ang": 2.056, "bond_order": 0.68, "charge": -0.83, "hydrogen_bonds_accepted": 0}, {"atoms": "Zr6–F7", "group": "F", "length_ang": 2.022, "bond_order": 0.61, "charge": -0.62, "hydrogen_bonds_accepted": 0, "angle_from_the_leaving_atom": 95}, {"atoms": "Zr6–F8", "group": "F", "length_ang": 2.034, "bond_order": 0.59, "charge": -0.63, "hydrogen_bonds_accepted": 0, "angle_from_the_leaving_atom": 171}, {"atoms": "Zr6–F9", "group": "F", "length_ang": 2.098, "bond_order": 0.46, "charge": -0.62, "hydrogen_bonds_accepted": 1, "angle_from_the_leaving_atom": 86}, {"atoms": "Zr6–O10", "group": "OH(O)", "length_ang": 2.254, "bond_order": 0.33, "charge": -0.41, "hydrogen_bonds_accepted": 0, "angle_from_the_leaving_atom": 91}, {"atoms": "Zr6–O11", "group": "O(O)", "length_ang": 2.091, "bond_order": 0.59, "charge": -0.53, "hydrogen_bonds_accepted": 0, "angle_from_the_leaving_atom": 93}, {"atoms": "Zr6–O14", "group": "OH₂", "length_ang": 2.337, "bond_order": 0.3, "charge": -0.7, "hydrogen_bonds_accepted": 0, "angle_from_the_leaving_atom": 89}]}], "ways_into_side_wells": [{"from": "the reactants' complex", "to": "an intermediate with the bond whole, and a new group other than water on the metal", "point": "saddle 6", "what": "Between the two ends of its descents, Zr6–O11 forms.", "unstable_mode_per_cm": "85i", "that_mode_mostly_changes": ["Zr6–O11"], "free_energy_at_25_C_kJ_per_mol": {"ωB97M-V": -69.5, "PBE0-D3(BJ)": -48.0, "r²SCAN-D4": -72.0, "LC-ωPBE-D3(BJ)": -59.8, "ωB97M-V in C-PCM": -107.7}, "energy_without_thermal_terms_by_ωB97M-V_kJ_per_mol": -151.5, "centre": "Zr6", "centre's_charge": 1.88, "centre's_neighbours": [{"atoms": "Zr6–O5", "group": "O(Zr), which leaves", "length_ang": 1.936, "bond_order": 0.98, "charge": -0.82, "hydrogen_bonds_accepted": 0}, {"atoms": "Zr6–F7", "group": "F", "length_ang": 1.987, "bond_order": 0.66, "charge": -0.59, "hydrogen_bonds_accepted": 0, "angle_from_the_leaving_atom": 130}, {"atoms": "Zr6–F8", "group": "F", "length_ang": 2.011, "bond_order": 0.62, "charge": -0.57, "hydrogen_bonds_accepted": 1, "angle_from_the_leaving_atom": 96}, {"atoms": "Zr6–F9", "group": "F", "length_ang": 1.968, "bond_order": 0.72, "charge": -0.56, "hydrogen_bonds_accepted": 0, "angle_from_the_leaving_atom": 111}, {"atoms": "Zr6–O11", "group": "OH(O)", "length_ang": 3.153, "bond_order": 0.06, "charge": -0.44, "hydrogen_bonds_accepted": 0, "angle_from_the_leaving_atom": 73}, {"atoms": "Zr6–O13", "group": "OH₂", "length_ang": 2.269, "bond_order": 0.35, "charge": -0.73, "hydrogen_bonds_accepted": 0, "angle_from_the_leaving_atom": 82}]}, {"from": "an intermediate with the bond whole, and a new group other than water on the metal", "to": "intermediate 4", "point": "saddle 7", "what": "Between the two ends of its descents, H21 moves from O11 to O12.", "unstable_mode_per_cm": "570i", "that_mode_mostly_changes": ["O12–H21", "O11–H21"], "free_energy_at_25_C_kJ_per_mol": {"ωB97M-V": -77.1, "PBE0-D3(BJ)": -63.2, "r²SCAN-D4": -86.2, "LC-ωPBE-D3(BJ)": -72.1, "ωB97M-V in C-PCM": -110.1}, "energy_without_thermal_terms_by_ωB97M-V_kJ_per_mol": -146.7, "centre": "Zr6", "centre's_charge": 1.82, "centre's_neighbours": [{"atoms": "Zr6–O5", "group": "O(Zr), which leaves", "length_ang": 1.987, "bond_order": 0.86, "charge": -0.83, "hydrogen_bonds_accepted": 0}, {"atoms": "Zr6–F7", "group": "F", "length_ang": 2.044, "bond_order": 0.56, "charge": -0.6, "hydrogen_bonds_accepted": 1, "angle_from_the_leaving_atom": 154}, {"atoms": "Zr6–F8", "group": "F", "length_ang": 2.01, "bond_order": 0.62, "charge": -0.56, "hydrogen_bonds_accepted": 1, "angle_from_the_leaving_atom": 99}, {"atoms": "Zr6–F9", "group": "F", "length_ang": 1.979, "bond_order": 0.71, "charge": -0.57, "hydrogen_bonds_accepted": 0, "angle_from_the_leaving_atom": 101}, {"atoms": "Zr6–O11", "group": "OH(O)", "length_ang": 2.253, "bond_order": 0.38, "charge": -0.43, "hydrogen_bonds_accepted": 0, "angle_from_the_leaving_atom": 80}, {"atoms": "Zr6–O13", "group": "OH₂", "length_ang": 2.3, "bond_order": 0.32, "charge": -0.72, "hydrogen_bonds_accepted": 0, "angle_from_the_leaving_atom": 88}], "other_changing_bonds": [{"atoms": "O11–H21", "length_ang": 1.169, "bond_order": 0.45}, {"atoms": "O12–H21", "length_ang": 1.252, "bond_order": 0.38}]}], "net_reaction": {"about": "That bond's reaction with the neutral reagent, between separate molecules in the continuum with no explicit water, each at 1 mol/L but for water, which is pure. Against eight measured equilibria, ωB97M-V's net reactions are 28 kJ/mol (109%) too favourable for the four in which HF replaces a borate's OH, and 6 (47%) off on average for the rest.", "smiles": "OO + [OH][Zr]([OH])([OH])[O][Zr]([F])([F])[F] >> O[O][Zr]([F])([F])[F] + [OH][Zr]([OH])([OH])[OH]", "free_energy_at_25_C_kJ_per_mol": {"ωB97M-V": 8.0, "PBE0-D3(BJ)": 12.4, "r²SCAN-D4": 2.9, "LC-ωPBE-D3(BJ)": 12.9, "CCSD(T)": 8.8, "ωB97M-V in C-PCM": 8.6}, "energy_without_thermal_terms_by_ωB97M-V_kJ_per_mol": 20.0}, "other_saddles_or_held_points": {"about": "These are the structures' own B3LYP-D4 energies, with no thermal terms, above the reactants' complex. None is on the paths above.", "list": [{"between": ["intermediate 3", "an intermediate with the bond whole, and a new group other than water on the metal"], "is_a_saddle": true, "energy_kJ_per_mol": 29.1, "changing_bonds_ang": ["O–H 1.27", "O–H 1.57", "O–H 1.02", "O–H 1.16"]}, {"between": ["the products' complex", "an intermediate with the bond whole, and a new group other than water on the metal"], "is_a_saddle": true, "energy_kJ_per_mol": 31.3, "changing_bonds_ang": ["O–Zr 2.94"]}, {"between": ["intermediate 4", "intermediate 2"], "is_a_saddle": true, "energy_kJ_per_mol": 41.5, "changing_bonds_ang": ["O–H 1.39", "O–H 1.43", "O–H 1.09", "O–H 1.07"]}, {"between": ["intermediate 1", "an intermediate with the bond whole, and a new group other than water on the metal"], "is_a_saddle": true, "energy_kJ_per_mol": 51.7, "changing_bonds_ang": ["O–H 1.46", "O–H 1.38", "O–H 1.06", "O–H 1.10"]}, {"between": ["intermediate 2", "an intermediate with the bond whole, and a new group other than water on the metal"], "is_a_saddle": true, "energy_kJ_per_mol": 56.1, "changing_bonds_ang": ["O–H 1.39", "O–H 1.51", "O–H 1.04", "O–H 1.09"]}]}, "starts_in_the_search": 8059, "series": ["MF₃–OM(OH)₃, in which what changes is the element M", "ZrF₃–OZr(OH)₃ with each etchant"], "structures_ang": {"the separate cluster": ["O -1.064 2.371 -0.874", "Zr -0.088 0.650 -0.925", "O -1.231 -0.788 -1.661", "O 1.589 0.821 -1.964", "O 0.393 0.141 0.952", "Zr 0.388 -1.192 2.327", "F 1.721 -0.667 3.659", "F -1.405 -1.240 3.106", "F 0.851 -2.907 1.510", "H -1.954 2.585 -1.188", "H -1.088 -1.344 -2.441", "H 1.889 1.569 -2.501"], "the reactants' complex": ["O -1.136 0.114 2.021", "Zr -0.576 1.410 0.541", "O -1.200 1.463 -1.412", "O 0.151 -2.121 -0.780", "O 1.101 0.512 0.086", "Zr 1.972 -0.777 -1.158", "F 2.824 -1.883 0.295", "F 2.200 -2.101 -2.669", "F 3.607 0.252 -1.598", "O 1.141 -2.224 2.461", "O -0.170 -2.288 1.866", "O -2.802 2.147 0.854", "O 0.672 0.228 -2.686", "O 0.029 3.186 1.225", "H -0.538 -1.348 1.994", "H -2.120 1.473 -1.712", "H 0.145 -2.991 -1.210", "H -0.136 0.718 -2.309", "H -1.985 0.155 2.484", "H -3.123 2.885 0.311", "H -3.118 2.320 1.756", "H 0.405 -0.222 -3.502", "H -0.039 -2.274 0.187", "H 0.956 3.464 1.267", "H 1.740 -2.099 1.687"], "saddle 1": ["O -1.160 0.137 2.179", "Zr -1.605 0.808 0.309", "O -1.208 1.356 -1.904", "O -3.424 0.043 0.026", "O -0.760 -1.059 -0.523", "Zr 1.164 -1.702 -1.108", "F 0.732 -3.459 -0.280", "F 1.135 0.071 -2.155", "F 1.474 -2.600 -2.823", "O 2.049 -0.224 2.018", "O 1.066 -1.287 1.949", "O -2.139 2.681 0.591", "O 2.914 -1.276 -0.223", "O 0.639 1.463 0.333", "H 0.207 -0.778 2.076", "H -1.162 2.300 -2.124", "H -3.681 -0.880 -0.112", "H 2.623 -0.501 1.247", "H -1.129 0.717 2.953", "H -1.951 3.617 0.454", "H -1.390 -1.789 -0.406", "H 3.674 -0.941 -0.725", "H -0.373 0.948 -2.234", "H 1.196 0.990 0.998", "H 1.110 1.365 -0.514"], "intermediate 1": ["O -2.198 2.367 -0.481", "Zr -0.520 1.537 0.202", "O 0.191 3.007 1.319", "O -1.402 0.343 1.629", "O 1.221 0.228 0.398", "Zr 1.625 -1.894 0.551", "F 3.344 -1.738 -0.399", "F 1.765 -3.866 0.808", "F 2.147 -1.553 2.451", "O -0.491 -1.994 1.570", "O -1.484 -2.704 0.805", "O 0.771 2.560 -1.454", "O -0.770 0.148 -1.567", "O 0.293 -2.139 -1.046", "H -2.867 2.126 -1.136", "H 0.825 3.733 1.262", "H -2.351 0.388 1.816", "H -0.897 -1.032 1.652", "H -1.074 -2.645 -0.102", "H 0.604 2.303 -2.376", "H 0.827 3.530 -1.449", "H -1.662 0.055 -1.934", "H 0.511 -2.735 -1.778", "H 1.970 0.758 0.717", "H -0.380 -0.784 -1.458"], "saddle 2": ["O 1.022 -2.731 -1.568", "Zr 0.544 -1.591 -0.044", "O 2.805 -1.288 0.148", "O -1.569 -1.429 -0.232", "O 0.489 0.277 -1.157", "Zr -0.673 2.121 -1.111", "F 0.911 3.143 -1.736", "F -1.817 3.753 -1.007", "F -1.450 1.575 -2.876", "O -2.348 0.850 -0.308", "O -2.725 1.116 1.063", "O 0.406 -2.938 1.409", "O 0.718 -0.093 1.628", "O -0.292 2.159 0.956", "H 1.659 -2.914 -2.270", "H 3.143 -0.502 0.609", "H -2.145 -1.989 0.311", "H -2.001 -0.336 -0.281", "H -1.898 1.554 1.394", "H 0.131 -2.929 2.335", "H 3.369 -1.420 -0.631", "H 0.352 0.842 1.445", "H -0.012 2.966 1.413", "H 0.977 0.173 -1.990", "H 0.405 -0.367 2.503"], "intermediate 2": ["O -2.125 2.551 -1.402", "Zr -1.315 0.811 -0.952", "O 0.240 2.010 0.276", "O -2.727 -0.416 -1.644", "O -0.377 -0.782 0.191", "Zr 1.666 -1.542 0.371", "F 0.939 -3.393 0.670", "F 3.559 -2.060 0.732", "F 2.090 0.370 1.048", "O 1.701 -2.070 -1.634", "O 2.126 -0.664 -1.620", "O 0.095 0.618 -2.432", "O -2.469 1.028 1.065", "O 1.252 -1.637 2.661", "H 0.610 2.798 -0.152", "H 1.316 -0.135 -2.004", "H -2.737 -1.382 -1.691", "H -2.094 0.588 1.845", "H 1.681 -0.997 3.252", "H -1.042 -1.419 0.497", "H 0.331 1.352 -3.019", "H -2.693 1.930 1.349", "H 1.261 -2.492 3.121", "H -2.299 3.460 -1.130", "H 1.010 1.473 0.604"], "saddle 3": ["O -3.174 0.518 -0.508", "Zr 1.294 -0.254 -0.977", "O 0.477 1.636 -0.367", "O 0.704 -0.279 -2.870", "O -0.530 -1.096 -0.263", "Zr -2.092 -0.670 1.329", "F -3.081 -2.123 0.327", "F -1.561 -2.103 2.622", "F -3.648 -0.057 2.401", "O -0.569 0.415 2.322", "O -1.197 1.318 1.347", "O 2.588 -1.753 -1.047", "O 1.759 -0.237 1.289", "O 3.129 1.065 -1.280", "H -3.306 1.472 -0.388", "H -0.377 1.512 0.500", "H -0.045 0.138 -3.318", "H 3.171 2.000 -1.023", "H 4.020 0.697 -1.162", "H -0.915 -1.689 -0.931", "H -4.032 0.167 -0.796", "H 0.919 0.014 1.787", "H 3.367 -2.009 -0.535", "H 2.065 -1.075 1.668", "H 1.033 2.391 -0.126"], "intermediate 3": ["O 0.982 1.163 2.657", "Zr -0.398 0.545 1.440", "O -2.093 0.257 -0.043", "O -1.498 -0.513 2.707", "O 0.576 -1.008 0.402", "Zr 0.712 -1.831 -1.741", "F -0.641 -3.285 -1.400", "F 1.168 -2.480 -3.568", "F 2.064 -3.050 -0.820", "O 0.211 0.114 -2.368", "O -1.016 -0.683 -2.172", "O -1.540 2.494 1.742", "O 0.307 1.700 -0.370", "O 2.818 -0.619 -1.835", "H 1.629 1.651 3.178", "H -2.823 -0.317 0.237", "H -2.322 -0.999 2.563", "H 0.280 1.128 -1.223", "H 3.495 -0.952 -1.223", "H 1.175 -1.518 0.973", "H -2.452 2.555 1.411", "H -0.126 2.543 -0.572", "H -1.538 2.892 2.629", "H 2.763 0.337 -1.673", "H -1.733 -0.122 -0.928"], "saddle 4": ["O -1.098 1.555 -2.808", "Zr 0.200 0.057 -1.616", "O 0.202 1.912 -0.297", "O -0.258 -1.216 -3.050", "O 0.808 -1.137 -0.085", "Zr 0.565 -0.537 2.818", "F 2.322 -1.255 2.171", "F -0.189 -1.342 4.458", "F 1.634 0.674 4.014", "O -0.330 1.205 2.147", "O -1.266 0.066 1.994", "O 1.963 0.700 -2.263", "O -1.740 -0.151 -0.490", "O -0.091 -2.583 1.910", "H -1.126 1.482 -3.776", "H 0.016 1.694 0.677", "H -0.846 -1.397 -3.793", "H -1.606 -0.064 0.526", "H 0.065 -2.348 0.958", "H 1.755 -1.262 0.084", "H 2.568 1.369 -1.915", "H -2.482 0.422 -0.737", "H -1.034 -2.798 1.993", "H -1.037 2.503 -2.602", "H 1.007 2.452 -0.318"], "the products' complex": ["O -0.862 3.186 -1.085", "Zr 0.014 1.428 -1.209", "O 0.578 -0.752 -1.566", "O 1.150 1.454 0.481", "O -1.552 0.863 -2.834", "Zr 0.265 -2.117 2.330", "F 0.412 -2.519 0.342", "F 1.273 -2.106 4.049", "F -0.164 -4.066 2.618", "O -1.683 -1.675 2.665", "O -0.927 -0.430 2.365", "O 1.353 1.798 -2.624", "O -1.545 0.365 0.001", "O 1.921 -0.674 1.748", "H -1.656 3.615 -0.742", "H 1.383 -0.945 -2.071", "H 1.019 2.145 1.147", "H 1.643 0.162 1.239", "H 2.500 -0.378 2.468", "H -2.470 1.146 -2.692", "H 1.899 1.254 -3.207", "H -2.143 -0.279 -0.406", "H -1.597 -0.068 -3.107", "H -1.321 0.032 0.942", "H 0.507 -1.439 -0.852"], "saddle 5": ["O 0.187 2.425 -2.444", "Zr 0.255 0.698 -1.433", "O 1.847 0.988 -0.169", "O -1.008 1.918 0.109", "O -0.594 -0.821 -0.273", "Zr -0.196 -1.296 2.628", "F -1.702 -1.483 3.921", "F 0.994 -2.013 4.021", "F -0.854 0.592 2.396", "O 0.311 -2.754 1.006", "O -0.993 -2.916 1.663", "O 1.201 -0.435 -2.783", "O 1.723 -0.285 2.046", "O -1.815 0.410 -2.502", "H -0.513 3.075 -2.593", "H 2.757 1.032 -0.498", "H -0.818 2.863 0.216", "H 0.062 -2.115 0.237", "H -0.997 1.517 1.010", "H -1.554 -0.949 -0.251", "H 1.522 -0.193 -3.662", "H 2.531 -0.815 2.120", "H 1.791 0.231 1.162", "H -2.206 -0.477 -2.543", "H -1.931 0.800 -3.384"], "intermediate 4": ["O 0.026 -0.160 -2.326", "Zr 1.074 -0.537 -0.612", "O 0.894 1.633 0.151", "O 2.818 0.489 -1.804", "O -0.481 -0.841 0.478", "Zr -2.419 -0.162 0.580", "F -3.166 -1.878 1.344", "F -4.208 0.782 0.789", "F -1.595 1.754 0.810", "O -2.387 0.347 -1.615", "O -2.924 -0.979 -1.277", "O 1.841 -2.354 -0.929", "O 2.663 -0.390 1.049", "O -2.154 0.075 2.890", "H 0.368 0.042 -3.207", "H -0.051 1.820 0.413", "H 3.600 0.804 -1.323", "H -1.479 0.692 3.217", "H -2.080 -0.726 3.433", "H -1.455 0.158 -2.000", "H 1.776 -3.171 -0.416", "H 2.555 0.263 1.760", "H 2.603 1.181 -2.451", "H 2.992 -1.205 1.463", "H 1.191 2.362 -0.416"], "saddle 6": ["O -0.161 1.497 0.930", "Zr 0.442 0.654 -0.859", "O 1.699 0.457 -2.409", "O -1.369 0.872 -1.822", "O 0.021 -1.237 -0.351", "Zr -1.336 -2.293 0.538", "F -2.677 -1.763 1.906", "F -0.080 -3.180 1.835", "F -1.717 -3.938 -0.471", "O 1.248 -0.906 2.666", "O -0.100 -0.390 2.728", "O 1.056 2.908 -1.175", "O -2.716 -1.140 -0.844", "O 2.378 0.369 0.455", "H 0.195 2.313 1.307", "H 2.475 0.950 -2.706", "H -1.440 0.970 -2.782", "H 1.074 -1.833 2.388", "H -0.095 0.359 2.043", "H 1.292 3.219 -2.064", "H 0.546 3.622 -0.760", "H -3.632 -0.924 -0.612", "H -2.299 -0.325 -1.283", "H 2.115 -0.095 1.287", "H 3.083 -0.167 0.058"], "saddle 7": ["O -1.111 -0.778 -1.731", "Zr -1.520 0.778 -0.497", "O -3.216 1.821 -0.600", "O -2.585 -0.672 0.874", "O -0.155 0.815 0.914", "Zr 1.736 0.213 1.022", "F 3.607 -0.128 0.273", "F 1.475 -1.411 2.177", "F 2.402 1.345 2.501", "O 2.997 1.742 -1.517", "O 1.924 1.809 -0.556", "O -0.230 2.049 -1.606", "O 1.305 -1.234 -0.714", "O -1.035 -2.513 1.955", "H -1.725 -1.503 -1.918", "H -3.592 2.450 0.031", "H -2.026 -1.391 1.303", "H 3.551 1.031 -1.123", "H -3.420 -1.081 0.595", "H -0.269 2.173 -2.565", "H 0.938 1.963 -1.164", "H 1.990 -1.334 -1.392", "H 0.423 -1.193 -1.187", "H -1.330 -2.801 2.832", "H -0.133 -2.151 2.092"]}, "run_times": ["search by a learned potential (OrbMol-v2) plus a model of solvation (25 atoms): 631 s on 32 vCPUs (AMD EPYC).", "convergence of saddles, with the descents to their ends, by B3LYP-D4 in C-PCM water, in PySCF, 21 runs (25 atoms): 579 to 5,284 s each on 16 vCPUs (AMD EPYC, Intel Xeon).", "relaxation of the lowest candidates by B3LYP-D4 in C-PCM water, in PySCF, 15 runs (25 atoms): 115 to 1,196 s each on 16 vCPUs (AMD EPYC, Intel Xeon).", "search by a learned potential (OrbMol-v2) plus a model of solvation, 5 runs (12 to 25 atoms): 78 to 2,731 s each on 16 vCPUs (AMD EPYC, Intel Xeon).", "vibrations by B3LYP-D4 in C-PCM water, in PySCF, 14 runs (25 atoms): 691 to 1,440 s each on 32 vCPUs (AMD EPYC, Intel Xeon).", "def2-TZVPD single points in PySCF, in four functionals in SMD water, and in ωB97M-V also in C-PCM and a vacuum, 33 runs (25 atoms): 714 to 1,571 s each on 8 vCPUs (AMD EPYC, Intel Xeon).", "relaxation of the lowest candidates by B3LYP-D4 in C-PCM water, in PySCF (12 atoms): 919 s on 8 vCPUs (AMD EPYC).", "vibrations by B3LYP-D4 in C-PCM water, in PySCF (12 atoms): 248 s on 16 vCPUs (AMD EPYC).", "relaxation of the lowest candidates by B3LYP-D4 in C-PCM water, in PySCF, 4 runs (4 to 13 atoms): 19 to 136 s each on 4 vCPUs (AMD EPYC).", "vibrations by B3LYP-D4 in C-PCM water, in PySCF, 4 runs (4 to 13 atoms): 13 to 184 s each on 4 vCPUs (AMD EPYC, Intel Xeon).", "search by a learned potential (OrbMol-v2) plus a model of solvation, 3 runs (4 to 9 atoms): 31 to 228 s each on 4 vCPUs (AMD EPYC).", "def2-TZVPD single points in PySCF, in four functionals in SMD water, and in ωB97M-V also in C-PCM and a vacuum, 5 runs (4 to 13 atoms): 22 to 476 s each on 4 vCPUs (AMD EPYC, Intel Xeon)."]}